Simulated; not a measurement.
{"formula": "Mg2CdZnSe4", "space_group": "I-42m", "property": "electronic permittivity and Born charges", "method": {"name": "HSE06 perturbation theory, with the ions held, on the structure from r²SCAN+rVV10", "program": "dft", "known_error": "In our tests of HSE06 on 19 crystals without moments, the electronic permittivity was typically 2% from the measured one, and at worst 35% too low."}, "notes": ["The indices and the reflectance, at normal incidence, hold well below the gap and above the vibrations, and the polarisability is by Clausius and Mossotti's relation. A single permittivity is a mean over directions, and the single index and the reflectance follow from the mean electronic permittivity. The principal indices are listed lowest first, and the birefringence is their spread.", "Tensors have x along a and y in the plane of a and b, and a Born tensor is that of the atom at its site's listed position, with a row for each direction of the field.", "The structure's stability wasn't tested in HSE06.", "The remaining notes are on the crystal's structure and ground state.", "The gap in r²SCAN+rVV10 is typically 20 to 30% too narrow, by our tests."], "values": {"electronic_permittivity": 5.08, "refractive_index": 2.25, "principal_refractive_indices": [2.234, 2.263, 2.263], "birefringence": 0.029, "reflectance_below_the_gap": 0.148, "electronic_polarisability_Å3_per_formula_unit": 28.2, "electronic_permittivity_tensor": [[5.12, 0, 0], [0, 5.12, 0], [0, 0, 4.99]], "born_charges_e": [{"site": "Mg", "mean": 1.88, "tensor": [[1.8, -0.03, 0], [0.03, 1.8, 0], [0, 0, 2.04]]}, {"site": "Cd", "mean": 2.15, "tensor": [[2.27, 0, 0], [0, 2.27, 0], [0, 0, 1.9]]}, {"site": "Zn", "mean": 2.07, "tensor": [[2.13, 0, 0], [0, 2.13, 0], [0, 0, 1.96]]}, {"site": "Se", "mean": -2.0, "tensor": [[-2.0, -0.18, 0.06], [-0.18, -2.0, 0.06], [0.04, 0.04, -1.98]]}]}, "structure": {"cell": {"a": 5.917, "c": 11.71}, "sites": [["Mg", "4d", 0, 0.5, 0.25], ["Cd", "2a", 0, 0, 0], ["Zn", "2b", 0, 0, 0.5], ["Se", "8i", 0.2359, 0.2359, 0.3755]], "relaxed_in": "r²SCAN+rVV10", "starting_structure": "a calculated one from the Alexandria database"}, "ground_state": {"method": "r²SCAN+rVV10", "program": "dft", "energy_above_hull_meV_per_atom": 20, "magnetic_order": "none"}, "run_times": {"this_property": ["HSE06 single point (8 atoms, 3×3×3 k-mesh): 17 s on 16 vCPUs (AMD EPYC).", "HSE06 DFPT permittivity and Born charges with their ground state (8 atoms, 3×3×3 k-mesh, 4×4×4 k-mesh for the field's response in a reduced basis, 2×2×2 k-mesh for the exact exchange in that response): 4.4 min on 32 vCPUs (AMD EPYC).", "Together these used 2.4 vCPU-hours."]}}